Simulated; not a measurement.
{"formula": "Y4MgIn3", "space_group": "I4/mmm", "property": "orbital make-up of the electronic states", "method": {"name": "r²SCAN, with Löwdin's projections of the states", "program": "our DFT code", "known_error": "In our tests on 61 crystals, our DFT code and VASP agreed within 0.05 eV on a centre and 1 point on a share nine times in ten, but another choice of orbitals often changes a share by 10 to 60% of itself, and typically moves a centre by 0.1 eV, or by 0.3 for an early metal's d and 0.7 for a metal's p."}, "notes": ["Our DFT code projects the states on free atoms' orbitals, made orthogonal by Löwdin's method, and our own script averages over energy, so counts and shares are approximate.", "A shell's centre is the mean energy of the middle 80% of its filled states, over all its element's atoms, and its marks are the means around their 10% and 90% points. Its count includes its share of the bonds, so a formally empty shell has one too.", "Energies are from the Fermi level, and states are counted down to −17 eV. A shell may have gaps between its marks, so its centre is a mean and needn't be a level. Weight in a distant band can pull a mark far out, and the centre too.", "Densities of states are of both spins, and are converged to about 5%, except beside narrow peaks and in dips. Those at the Fermi level are averaged over about 0.1 eV, so beside a steep edge they take in its tail.", "The rest of the states lies in shells that aren't named, such as most elements' outer s, or in no orbital, as between the atoms. Most metals' empty p shells aren't projected on, so their neighbours' counts and shares take in part of that weight.", "The d shell of Y is wide enough to take in part of the neighbours' states, so its weight in the filled states and at the Fermi level can be too high.", "These states are calculated without spin–orbit coupling, which would split In 5p."], "structure": {"cell": {"a": 5.307, "c": 15.078}, "sites": [["Y", "8g", 0, 0.5, 0.1253], ["Mg", "2a", 0, 0, 0], ["In", "2b", 0, 0, 0.5], ["In", "4e", 0, 0, 0.2462]], "relaxed_in": "r²SCAN", "starting_structure": "a calculated one from the Alexandria database"}, "values": {"filled_shells": {"Y 4d": {"electrons_per_atom": 2.2, "centre_eV": -1.7, "lower_mark_eV": -5.0, "upper_mark_eV": -0.2}, "In 5s": {"electrons_per_atom": 1.2, "centre_eV": -5.86, "lower_mark_eV": -7.1, "upper_mark_eV": -3.6}, "In 5p": {"electrons_per_atom": 2.4, "centre_eV": -2.05, "lower_mark_eV": -4.6, "upper_mark_eV": -0.7}}, "states_at_the_fermi_level_per_eV_per_atom": 0.53, "mean_states_per_eV_per_atom_in_ranges_from_the_fermi_level": {"−1.5 to 0 eV": 0.62, "−0.3 to 0 eV": 0.73, "0 to 0.3 eV": 0.47, "0 to 1.5 eV": 0.92}, "shares_at_the_fermi_level_percent": {"Y 4d": 77, "In 5p": 13, "In 5s": 2, "the rest": 8}, "states_at_the_fermi_level_per_eV_per_atom_of_its_element": {"Y 4d": 0.81, "In 5s": 0.024, "In 5p": 0.19}}, "ground_state": {"method": "r²SCAN", "program": "our DFT code", "energy_above_hull_meV_per_atom": 49, "magnetic_order": "none"}, "notes_on_the_results": {"notes": ["Within 1.5 eV of the Fermi level the density of states, per eV and atom and averaged over about 0.1 eV, is highest (1.43) at +1.00 eV. Within 1.5 eV of the Fermi level it is lowest (0.41) at −0.60 eV."]}, "run_times": {"this_property": ["Our DFT code, r²SCAN single point with density of states (8 atoms, 7×7×7 k-mesh, 13×13×13 k-mesh for the density of states): 16 s on 16 vCPUs (AMD EPYC)."]}}